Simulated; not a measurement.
{"formula": "FeGa2VO6", "space_group": "C2/c", "property": "effective masses", "method": {"name": "r²SCAN+U without spin–orbit coupling or phonons, as the bare bands' conductivity masses, averaged over each edge's carriers at 300 K", "program": "The DFT code and BoltzTraP2 26.3.1"}, "notes": ["A carrier's mass is the harmonic mean over directions.", "The distance to the next band is the least at one k-point, among the states within 0.1 eV of the edge.", "The moments are held in their order, which a real crystal may have lost at 300 K. Another order, even of nearly the same energy, can halve or double a heavy mass.", "Values are capped at 50 mₑ. A heavier mass is only rough, and the interpolation's noise can make it far too light.", "These masses can depend strongly on the U, and with the same U two codes differed by a quarter in one of our tests. Real carriers in such a crystal may hop as small polarons, which are left out.", "The remaining notes are on the crystal's structure and ground state.", "In our tests on oxides, the gap in r²SCAN with a U missed measured ones by 0.5 eV on average, and was about as often too wide as too narrow.", "r²SCAN+U can choose the wrong magnetic order, or give one to a crystal that really has none."], "caution": "Some of these results are doubtful; see the notes after them.", "structure": {"cell": {"a": 9.542, "b": 9.007, "c": 5.172, "beta": 99.07}, "sites": [["Fe", "4e", 0, 0.0876, 0.25], ["Ga", "8f", 0.1884, 0.4087, 0.303], ["V", "4e", 0, 0.7384, 0.25], ["O", "8f", 0.1009, 0.2643, 0.084], ["O", "8f", 0.1164, 0.0982, 0.6418], ["O", "8f", 0.1345, 0.4141, 0.6315]], "relaxed_in": "r²SCAN+U (U = 2.5 eV on Fe and 1 eV on V)", "starting_structure": "a calculated one from the Alexandria database"}, "values": {"electron_mass_mₑ": 5.7, "electron_masses_by_direction_mₑ": {"along c": 2.1, "along b": 30, "normal to the bc plane": "over 50"}, "electron_density_of_states_mass_mₑ": 9.5, "effective_density_of_conduction_states_at_300_K_per_cm3": 7.4e+20, "distance_to_the_next_conduction_band_of_its_spin_eV": 0.0, "hole_mass_mₑ": 15, "hole_masses_by_direction_mₑ": {"along c": 5.1, "along b": "over 50", "normal to the bc plane": "over 50"}, "hole_density_of_states_mass_mₑ": 11, "effective_density_of_valence_states_at_300_K_per_cm3": 9.3e+20, "distance_to_the_next_valence_band_of_its_spin_eV": 0.18}, "ground_state": {"method": "r²SCAN+U", "program": "dft", "energy_above_hull_meV_per_atom": 43, "magnetic_order": "antiferromagnetic", "kind_of_order_is_decided_in_this_method": false}, "notes_on_the_results": {"notes": ["Electrons: 2.07 mₑ along c, 30.2 along b and 160 normal to the bc plane, with a harmonic mean of 5.74. Their density-of-states mass, with all bands and valleys, is 9.54 mₑ. At the edge's own wavevector, the next band of its spin lies 0.01 eV higher. Among the states within 0.1 eV of the edge, that vertical distance falls to zero.", "Holes: 5.06 mₑ along c, 160 along b and 630 normal to the bc plane, with a harmonic mean of 14.6. Their density-of-states mass, with all bands and valleys, is 11.1 mₑ. At the edge's own wavevector, the next band of its spin lies 0.30 eV lower. Among the states within 0.1 eV of the edge, that vertical distance falls to about 0.18 eV.", "The gap of these bands, 0.57 eV, is well under HSE06's, 1.26, but HSE06 can overstate the gaps of such compounds, so either may be the nearer.", "The real crystal may be a metal, without these band edges.", "The magnetic cell is twice as large as the crystal's primitive cell. That folds the bands, so the next band can be the same one, brought from another wavevector.", "The remaining notes are on the crystal's structure and ground state.", "The magnetic order is undecided, since the lowest states are too close to rank with confidence.", "The gap depends on the order: in r²SCAN+U and on the same k-points, another state, with a net moment of 5.0 μB per formula unit, has a gap that is 0.09 eV narrower."], "on_the_method": {"known_error": "We have no test on magnets or on bands as narrow as its electrons' and holes', whose masses depend strongly on the functional and the U, and whose real carriers often hop as small polarons."}}, "run_times": {"this_property": ["r²SCAN+U single point with band energies, 5 runs (40 atoms, 96 k-points, spin-polarised): from 30 s (bands at 1 k-point) to 3.5 min (bands at 320 k-points) on 16 vCPUs (AMD EPYC), summing to 11 min.", "BoltzTraP2, band interpolation and Boltzmann transport (40 atoms, 12 bands, 290 irreducible k-points): 4 s on 4 vCPUs (AMD EPYC).", "Together these used 2.8 vCPU-hours."]}}